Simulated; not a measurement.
{"formula": "NdOBr", "space_group": "P4/nmm", "property": "Bader charges", "method": {"name": "r²SCAN, with Bader's analysis of the density", "program": "our DFT code", "known_error": "In our tests on ten compounds of lanthanides with 4f in the core, our DFT code's charge on the lanthanide was 0.03 to 0.08 e higher than VASP's, and no other element's differed by more."}, "notes": ["A Bader charge is not an oxidation state: in a salt it's usually smaller, and in an alloy it also counts how the atoms share the space.", "Our own script averages the atoms' charges, and gives any maximum of the density on a bond between two like atoms of a non-metal or metalloid to those atoms.", "The remaining notes are on the crystal's structure and ground state.", "Nd is calculated as trivalent, with its 4f electrons held in the core, so their moment and levels are left out. Its PAW file is pslibrary's, regenerated with an added f projector that was set by agreement with VASP.", "The gap in r²SCAN is usually too narrow, but the 4f levels that are left out, above all Pr's and Tb's, can really lie inside a wide gap, and make the real one narrower still."], "caution": "The crystal's structure or ground state is in some doubt; see the notes after the results.", "values": {"mean_charges_e": {"Nd": 2.15, "O": -1.38, "Br": -0.77}, "mean_basin_volumes_Å3": {"Nd": 17.9, "O": 12.8, "Br": 35.2}}, "structure": {"origin_choice": 2, "cell": {"a": 4.013, "c": 8.189}, "sites": [["Nd", "2c", 0.25, 0.25, 0.1462], ["O", "2a", 0.75, 0.25, 0], ["Br", "2c", 0.25, 0.25, 0.6584]], "relaxed_in": "r²SCAN", "starting_structure": "a measured one from the Crystallography Open Database"}, "ground_state": {"method": "r²SCAN", "program": "our DFT code", "energy_above_hull_meV_per_atom": 0, "magnetic_order_without_4f_moments": "none"}, "notes_on_the_results": {"notes": ["The remaining notes are on the crystal's structure and ground state.", "Its volume ends 7% larger and its cell's c ends 7% longer than in the measured structure from which it began, which is beyond the usual error."]}, "run_times": {"this_property": ["Our DFT code, r²SCAN single point with Bader charges (6 atoms, 294 k-points): 5 s on 4 vCPUs (AMD EPYC)."]}}